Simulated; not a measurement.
{"formula": "MnGa4O8", "space_group": "C2/m", "property": "dielectric response", "method": {"name": "r²SCAN+U (U = 1.7 eV on Mn) finite displacements for the vibrations and the Born charges, by forces and Berry phases, and HSE06 perturbation theory for the electronic permittivity, at 0 K, in its magnetic order", "program": "dft", "known_error": "In our tests of this method on magnetic insulators in which HSE06 gave a value, most of them with a U, the electronic permittivity was typically 5% from the measured one (12 crystals, whose mean errors reached 10%), and the static one typically 7% (15, many measured at room temperature, whose mean errors reached 21%)."}, "notes": ["Perturbation theory here doesn't take r²SCAN with spin, so the electronic permittivity is HSE06's, on the same structure.", "The indices and the reflectance, at normal incidence, hold well below the gap and above the vibrations, and the polarisability is by Clausius and Mossotti's relation. A single permittivity is a mean over directions, and the single index and the reflectance follow from the mean electronic permittivity. The principal indices are listed lowest first, and the birefringence is their spread.", "Tensors have x along a and y in the plane of a and b, and a Born tensor is that of the atom at its site's listed position, with a row for each direction of the field. An element's sites are numbered in the structure's order.", "The listed frequencies are harmonic, at Γ and transverse, with each degenerate set given once. Stability away from Γ wasn't calculated.", "The remaining notes are on the crystal's structure and ground state.", "In our tests on oxides, the gap in r²SCAN with a U missed measured ones by 0.5 eV on average, and was about as often too wide as too narrow.", "r²SCAN+U can choose the wrong magnetic order, or give one to a crystal that really has none."], "caution": "The crystal's structure or ground state is in some doubt; see the notes after the results.", "values": {"static_permittivity": 11.5, "electronic_permittivity": 4.17, "ionic_permittivity": 7.35, "refractive_index": 2.04, "principal_refractive_indices": [1.904, 2.074, 2.141], "birefringence": 0.237, "reflectance_below_the_gap": 0.117, "electronic_polarisability_Å3_per_formula_unit": 17.3, "static_permittivity_tensor": [[9.69, 0, -0.45], [0, 12.0, 0], [-0.45, 0, 12.9]], "electronic_permittivity_tensor": [[3.63, 0, 0.06], [0, 4.59, 0], [0.06, 0, 4.3]], "born_charges_e": [{"site": "Mn", "mean": 4.06, "tensor": [[2.13, 0, 0.93], [0, 5.78, 0], [0.51, 0, 4.26]]}, {"site": "Ga1", "mean": 3.53, "tensor": [[3.49, 0, 0.09], [0, 3.37, 0], [0.02, 0, 3.72]]}, {"site": "Ga2", "mean": 2.96, "tensor": [[2.99, 0, -0.46], [0, 2.81, 0], [-0.03, 0, 3.07]]}, {"site": "O1", "mean": -2.08, "tensor": [[-2.65, 0, 0.39], [0, -2.28, 0], [0.1, 0, -1.32]]}, {"site": "O2", "mean": -2.14, "tensor": [[-1.44, 0, -0.87], [0, -1.81, 0], [-0.9, 0, -3.16]]}, {"site": "O3", "mean": -2.29, "tensor": [[-2.05, 0, -0.25], [0, -2.0, 0], [-0.23, 0, -2.83]]}, {"site": "O4", "mean": -2.0, "tensor": [[-1.4, 0, 0.65], [0, -2.99, 0], [0.78, 0, -1.61]]}], "infrared_active_frequencies_cm-1": [137, 157, 184, 217, 219, 290, 317, 329, 382, 409, 420, 478, 549, 551, 638, 687, 718, 757], "permittivity_that_each_adds": [0.09, 0.4, 0.01, 0.18, 0.68, 0.32, 1.31, 0.61, 0.21, 0.18, 1.42, 0.15, 1.11, 0.19, 0.3, 0.15, 0.0, 0.04], "other_optical_frequencies_cm-1": [111, 144, 149, 164, 215, 241, 278, 329, 368, 423, 453, 455, 542, 626, 648, 685, 745, 788], "highest_polar_longitudinal_frequency_cm-1": 807}, "structure": {"cell": {"a": 12.173, "b": 3, "c": 9.39, "beta": 124.56}, "sites": [["Mn", "2a", 0, 0, 0], ["Ga", "4i", 0.2415, 0, 0.6395], ["Ga", "4i", 0.4647, 0, 0.2835], ["O", "4i", 0.1104, 0, 0.6968], ["O", "4i", 0.1601, 0, 0.2186], ["O", "4i", 0.3543, 0, 0.5368], ["O", "4i", 0.4398, 0, 0.07]], "relaxed_in": "r²SCAN+U (U = 1.7 eV on Mn)", "starting_structure": "a calculated one, made by putting other elements into a structure from the Materials Project or the Crystallography Open Database and relaxing it with the learned potential PET-OMat"}, "ground_state": {"method": "r²SCAN+U", "program": "dft", "energy_above_hull_meV_per_atom": 4, "magnetic_order": "ferromagnetic", "kind_of_order_is_decided_in_this_method": false}, "notes_on_the_results": {"notes": ["Of the 7.35 that the ions add to the mean permittivity, 1.42 comes from the vibration at 420 cm⁻¹ (kinetic energy 75% O and 24% Mn), 1.31 from that at 317 cm⁻¹ (55% O and 40% Ga) and 1.11 from that at 549 cm⁻¹ (85% O and 10% Ga). The lowest vibration that adds 0.1 or more is at 157 cm⁻¹ (44% Ga, 31% Mn and 24% O), and adds 0.40. The polar vibrations' mean frequency, weighted by what each adds and taken over inverse squares, is 314 cm⁻¹. That leaves out those under 157 cm⁻¹, which together add only 0.09.", "The lowest optical vibration's kinetic energy is 85% Ga and 15% O, and the highest one's 94% O.", "The structure's symmetry forbids piezoelectricity.", "For comparison, the crystal was relaxed again and calculated wholly in PBEsol, with a U of 3.9 eV on Mn. Its volume there is 0.5% larger. Its gap on the k-mesh is then 1.51 eV. That gives a mean electronic permittivity of 4.95 and a static one of 12.3, with the lowest vibration at 106 cm⁻¹. That relaxation, and any run in PBEsol with phonons or Berry phases, count in this record's times, but not in its values.", "The remaining notes are on the crystal's structure and ground state.", "The magnetic order is undecided, since the lowest states are too close to rank with confidence."]}, "run_times": {"this_property": ["r²SCAN+U finite-difference Γ-point phonons with their ground state (13 atoms, 108 k-points, spin-polarised): 1.8 min on 16 vCPUs (AMD EPYC).", "r²SCAN+U single point with Berry-phase polarisation, 27 runs (13 atoms, 10×10×10 k-mesh, spin-polarised): 26 s to 3.2 min each on 16 vCPUs, summing to 34 min.", "HSE06 single point (13 atoms, 36 k-points, spin-polarised): 14 s on 16 vCPUs (AMD EPYC).", "HSE06 DFPT permittivity and Born charges with their ground state (13 atoms, 36 k-points, further k-points of its own for the field's response, spin-polarised): 17 min on 16 vCPUs (AMD EPYC).", "PBEsol+U single point, 2 runs (13 atoms, spin-polarised): 9 s (81 k-points) and 19 s (240 k-points) on 4 vCPUs (AMD EPYC).", "PBEsol+U relaxation (13 atoms, 81 k-points, spin-polarised, 5 steps): 9 s on 16 vCPUs (AMD EPYC).", "PBEsol+U single point with band energies, 3 runs (13 atoms, 240 k-points, spin-polarised): from 11 s (bands at 132 k-points) to 11 s (bands at 15 k-points) on 16 vCPUs (AMD EPYC), summing to 33 s.", "PBEsol+U DFPT Γ-point phonons, permittivity and Born charges with their ground state (13 atoms, 108 k-points, further k-points of its own for the field's response, spin-polarised): 35 s on 16 vCPUs (AMD EPYC).", "Together these used 15 vCPU-hours."]}}